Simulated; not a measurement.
{"material": "amorphous SiO₂/largely crystalline HfO₂ with an oxide layer of 75% Ti and 25% W", "family": "dipole layers between amorphous silica and largely crystalline hafnia", "design": {"dopant": "W", "codopant": "Ti", "share": 75}, "added_cations_1e14_per_cm2": {"Ti": 5.44, "W": 1.81}, "method": "Learned potentials made this structure. NEP89 quenched the two films, and PET-MAD relaxed them, and then, with every mass set to 25 u, melted the middle of the stack at 5000 K, held it at 3200 K for 4.5 ps, cooled it to 1400 K in 9 ps and then to 100 K, and relaxed it. r²SCAN at 500 eV (PAW, Γ point, dipole correction) then relaxed it for up to 12 steps, towards 0.12 eV/Å. Atoms tagged 0 stayed where the potentials put them, and those tagged 2 moved as one body. The undoped stacks' and crystalline oxides' values were calculated beforehand in the DFT code, with the same PAW files. A threshold shift is the vacuum step of a blank, which is the same stack with a layer of HfO₂, less this stack's.", "check_against_measurements": "This method missed its check: for six elements, differences between mean shifts were 0.32 V off, where 0.25 was allowed and predicting no change gives 0.44. That supports a large change's direction, and not its size. The other quantities are unchecked. Measured with Ti alone, in other stacks: about +0.25 V for 1 nm of its oxide (Maeng et al., Applied Physics Letters 96, 082905, 2010). No measured shift was compared for W.", "limits": "There is no silicon channel, gate metal or fixed charge, and the layer was put at the interface by hand. The potentials have no explicit long-range electrostatics. PET-MAD's energies favour large dipoles more than r²SCAN's do, so it probably exaggerates differences between layers. The slab's free faces can set its gap. The melt's height is fixed by an assumed volume for each oxide, which the added thickness mostly repeats.", "note": "This is one small glass. Its step scatters from glass to glass by 0.6 to 1.2 V, depending on the layer, so only the mean of many is a prediction. A state's shares are as the DFT code divides it among the atoms, and another division would give other shares.", "zero_of_the_shifts": "The blank only adds HfO₂ to HfO₂, which should shift nothing, yet its vacuum step lies 0.26 ± 0.05 V from that of the stack with no layer, for an unknown cause. So the zero of these shifts is unsure by about that much, and those from the blank were mostly more negative than the measured ones. This layer's mean shift is negative from the blank and positive from the stack with no layer, so the calculation doesn't show which way it moves a threshold.", "threshold_shift_of_all_cells_V": {"mean": -0.244, "standard_error": 0.078, "cells": 125, "mean_from_the_stack_with_no_layer": 0.011}, "r2SCAN": {"vacuum_step_hafnia_less_silica_eV": -0.898, "slab_gap_eV": 2.678, "highest_filled_state_shares": {"O": 0.93, "Si": 0.0, "Hf": 0.06, "W": 0.0, "Ti": 0.0}, "lowest_empty_state_shares": {"O": 0.19, "Si": 0.01, "Hf": 0.01, "W": 0.01, "Ti": 0.78}, "threshold_shift_V": -0.687, "largest_force_left_eV_per_angstrom": 0.118, "dopants": {"Ti": {"effective_coordination_number": 4.72, "oxygen_bond_angstrom": 1.887, "share_of_its_oxygens_on_Si": 0.48, "share_of_its_oxygens_on_Hf": 0.56}, "W": {"effective_coordination_number": 4.0, "oxygen_bond_angstrom": 1.799, "share_of_its_oxygens_on_Si": 0.12, "share_of_its_oxygens_on_Hf": 0.75}}, "Si_O_Si_bridges": 40, "oxygens_on_one_Si": 16, "O_O_bonds": 0}, "structure_from_the_learned_potentials": {"cell_angstrom": [10.5, 10.5, 29.0], "elements": "O O Si O O O O Si O O O Si O O O Si O Si Si O O O O O O O Si O Si Si O O O Si O O Si O Si O Si O O O O Si O O Si O Si O O O O Si O O Si O O Si Si O O Si Si O Si Si O O O Hf O Hf O Hf Hf Hf Hf Hf O O O O O Hf O O O O O O O Hf O Hf O Hf O Hf O O Hf O Hf O Hf O O O Hf O O O O Hf O O O O O Hf O Hf Hf O O O Hf O Hf O O O O Hf O Hf O O O O O W O Ti Ti O O O O O Ti W Ti O O Ti O O Ti O O O O O O O", "tags": "01110110011110011111010011011001010100000110011000001100011110110000110111122212122222121112121122212221112212111122212212121121121111112222212111111111111111111111111111", "positions_angstrom": [[8.967, 6.445, 8.062], [6.729, 10.438, 12.65], [0.821, 3.73, 15.102], [4.785, 6.865, 9.574], [9.405, 0.626, 7.948], [7.4, 8.245, 16.576], [9.132, 5.106, 10.223], [9.169, 3.607, 6.193], [5.308, 5.463, 5.234], [4.609, 3.468, 12.2], [7.256, 2.417, 12.071], [9.846, 9.943, 13.769], [4.502, 0.868, 11.634], [7.286, 8.563, 7.826], [1.901, 3.538, 7.475], [1.438, 2.008, 10.684], [8.245, 0.531, 10.396], [1.966, 4.298, 8.893], [9.544, 0.107, 9.475], [2.937, 9.391, 9.576], [4.008, 9.13, 7.315], [3.555, 4.712, 9.062], [6.119, 5.39, 7.667], [0.86, 5.498, 8.735], [2.875, 1.908, 9.958], [9.22, 0.547, 12.762], [3.455, 10.267, 8.31], [6.692, 4.884, 11.198], [5.182, 10.078, 12.362], [6.698, 5.622, 6.115], [3.082, 10.198, 5.153], [0.353, 0.856, 10.183], [2.336, 0.606, 7.486], [7.856, 0.903, 11.935], [7.866, 4.524, 5.768], [1.82, 2.014, 12.257], [9.377, 0.523, 6.321], [7.292, 7.122, 5.759], [1.704, 3.716, 5.872], [3.676, 7.601, 5.019], [1.979, 0.696, 5.892], [4.245, 9.578, 13.628], [0.682, 9.171, 13.357], [3.804, 6.419, 7.199], [4.608, 0.813, 8.833], [6.071, 3.419, 11.47], [5.621, 2.73, 10.056], [8.884, 2.026, 5.869], [8.414, 7.812, 8.736], [9.402, 3.874, 7.778], [4.685, 5.792, 8.39], [0.396, 0.261, 5.744], [1.122, 3.494, 10.068], [4.56, 5.642, 16.159], [2.661, 4.949, 5.31], [9.754, 5.168, 8.683], [0.123, 4.007, 5.511], [10.022, 2.934, 14.429], [9.814, 1.901, 15.689], [8.606, 8.979, 14.307], [7.646, 7.234, 10.067], [7.172, 8.71, 6.192], [7.934, 5.931, 11.001], [3.126, 7.162, 14.495], [8.358, 9.813, 5.823], [4.127, 9.036, 5.698], [3.829, 6.07, 5.616], [2.122, 2.226, 5.316], [4.541, 7.08, 15.338], [4.434, 1.644, 10.17], [5.762, 9.239, 5.526], [9.5, 8.955, 9.274], [9.079, 4.584, 17.93], [3.724, 3.129, 18.911], [3.927, 6.877, 19.809], [3.926, 9.407, 22.446], [0.425, 5.526, 23.926], [2.173, 1.57, 23.549], [5.678, 0.256, 19.921], [7.422, 4.163, 22.456], [5.733, 5.693, 19.847], [2.174, 6.822, 23.554], [9.164, 5.573, 21.974], [7.426, 7.97, 23.981], [9.162, 0.322, 21.963], [0.424, 7.968, 23.977], [3.87, 9.464, 20.211], [0.424, 4.16, 22.451], [7.468, 9.642, 20.35], [8.509, 1.744, 16.586], [3.531, 1.346, 14.514], [5.677, 8.292, 22.165], [4.03, 4.392, 20.416], [2.173, 5.572, 21.971], [0.424, 7.121, 20.498], [1.981, 6.096, 19.826], [7.422, 2.718, 23.978], [7.424, 9.409, 22.446], [9.17, 3.046, 22.162], [0.497, 3.647, 18.471], [9.173, 8.292, 22.162], [0.423, 9.408, 22.447], [7.418, 0.276, 23.92], [0.494, 5.839, 18.359], [9.357, 6.061, 19.904], [0.633, 2.628, 16.468], [9.17, 1.572, 23.548], [5.672, 3.046, 22.165], [9.761, 6.281, 16.744], [5.675, 5.574, 21.972], [2.715, 7.864, 11.914], [7.481, 4.351, 20.164], [4.203, 0.042, 15.844], [5.574, 4.141, 18.404], [3.925, 0.273, 23.919], [2.176, 3.043, 22.159], [0.424, 2.716, 23.971], [7.93, 10.084, 16.157], [5.671, 0.323, 21.961], [3.924, 7.967, 23.976], [9.488, 2.264, 19.095], [2.174, 8.293, 22.162], [2.272, 9.619, 15.393], [5.676, 6.822, 23.559], [0.403, 10.095, 20.299], [7.644, 3.231, 18.407], [5.672, 1.568, 23.549], [7.013, 1.564, 19.317], [5.766, 7.047, 18.264], [0.416, 0.275, 23.919], [9.102, 0.393, 19.753], [3.249, 10.221, 17.727], [2.246, 0.274, 19.684], [7.406, 6.935, 20.067], [0.392, 4.423, 20.343], [1.819, 2.122, 19.073], [7.421, 5.526, 23.936], [9.173, 6.823, 23.558], [3.921, 2.715, 23.978], [3.924, 4.159, 22.453], [2.171, 0.32, 21.966], [2.407, 4.5, 18.363], [3.924, 5.525, 23.928], [5.746, 9.476, 18.407], [0.714, 10.318, 17.849], [1.579, 9.061, 17.004], [5.213, 8.881, 11.287], [4.308, 8.242, 18.498], [7.681, 7.214, 14.15], [0.295, 8.022, 16.298], [6.137, 0.25, 15.777], [4.974, 3.425, 14.577], [8.156, 6.559, 12.506], [0.553, 5.156, 15.713], [3.307, 2.627, 13.303], [5.23, 3.898, 16.209], [2.512, 8.578, 13.549], [4.398, 8.33, 16.384], [6.974, 3.748, 16.379], [3.832, 8.104, 10.485], [2.296, 7.874, 18.229], [4.062, 1.464, 19.955], [7.367, 8.214, 18.516], [9.021, 7.357, 18.325], [5.844, 7.13, 14.371], [8.455, 6.096, 15.216], [2.196, 3.714, 14.315], [8.484, 9.942, 18.087], [4.308, 2.454, 16.968], [9.982, 0.318, 15.205]]}, "structure_after_r2SCAN": {"cell_angstrom": [10.5, 10.5, 29.0], "elements": "O O Si O O O O Si O O O Si O O O Si O Si Si O O O O O O O Si O Si Si O O O Si O O Si O Si O Si O O O O Si O O Si O Si O O O O Si O O Si O O Si Si O O Si Si O Si Si O O O Hf O Hf O Hf Hf Hf Hf Hf O O O O O Hf O O O O O O O Hf O Hf O Hf O Hf O O Hf O Hf O Hf O O O Hf O O O O Hf O O O O O Hf O Hf Hf O O O Hf O Hf O O O O Hf O Hf O O O O O W O Ti Ti O O O O O Ti W Ti O O Ti O O Ti O O O O O O O", "tags": "01110110011110011111010011011001010100000110011000001100011110110000110111122212122222121112121122212221112212111122212212121121121111112222212111111111111111111111111111", "positions_angstrom": [[8.967, 6.445, 8.062], [6.954, 10.507, 12.591], [1.14, 3.983, 15.0], [4.824, 6.859, 9.576], [9.405, 0.626, 7.948], [8.02, 8.416, 16.594], [9.165, 5.104, 10.222], [9.169, 3.607, 6.193], [5.308, 5.463, 5.234], [4.744, 3.499, 12.249], [7.414, 2.489, 12.009], [10.205, 10.184, 13.707], [4.661, 0.94, 11.594], [7.286, 8.563, 7.826], [1.901, 3.538, 7.475], [1.502, 1.98, 10.648], [8.385, 0.574, 10.377], [1.964, 4.298, 8.894], [9.633, 0.083, 9.442], [2.972, 9.416, 9.603], [4.008, 9.13, 7.315], [3.549, 4.724, 9.064], [6.119, 5.39, 7.667], [0.86, 5.498, 8.735], [2.988, 2.045, 10.007], [9.462, 0.729, 12.703], [3.455, 10.267, 8.31], [6.769, 4.966, 11.28], [5.415, 10.159, 12.272], [6.698, 5.622, 6.115], [3.082, 10.198, 5.153], [0.488, 0.794, 10.098], [2.336, 0.606, 7.486], [8.06, 0.998, 11.907], [7.866, 4.524, 5.768], [1.852, 1.913, 12.233], [9.377, 0.523, 6.321], [7.292, 7.122, 5.759], [1.704, 3.716, 5.872], [3.676, 7.601, 5.019], [1.979, 0.696, 5.892], [4.544, 9.716, 13.582], [1.071, 9.452, 13.34], [3.804, 6.419, 7.199], [4.608, 0.813, 8.833], [6.195, 3.475, 11.483], [5.705, 2.815, 10.052], [8.884, 2.026, 5.869], [8.414, 7.812, 8.736], [9.402, 3.874, 7.778], [4.685, 5.792, 8.39], [0.396, 0.261, 5.744], [1.119, 3.459, 10.052], [5.132, 5.85, 16.129], [2.661, 4.949, 5.31], [9.754, 5.168, 8.683], [0.123, 4.007, 5.511], [10.285, 3.219, 14.416], [10.186, 2.156, 15.66], [9.027, 9.166, 14.259], [7.676, 7.25, 10.079], [7.172, 8.71, 6.192], [8.028, 5.976, 11.027], [3.549, 7.359, 14.586], [8.358, 9.813, 5.823], [4.127, 9.036, 5.698], [3.829, 6.07, 5.616], [2.122, 2.226, 5.316], [5.003, 7.305, 15.358], [4.539, 1.705, 10.134], [5.762, 9.239, 5.526], [9.536, 8.937, 9.247], [9.668, 4.863, 17.961], [4.364, 3.383, 18.8], [4.517, 7.104, 19.76], [4.565, 9.618, 22.389], [1.063, 5.737, 23.869], [2.812, 1.781, 23.492], [6.314, 0.503, 19.872], [8.06, 4.374, 22.399], [6.33, 5.91, 19.804], [2.813, 7.034, 23.497], [9.803, 5.784, 21.917], [8.065, 8.182, 23.924], [9.8, 0.533, 21.906], [1.062, 8.179, 23.92], [4.511, 9.707, 20.153], [1.062, 4.371, 22.394], [8.091, 9.833, 20.284], [8.941, 1.962, 16.624], [3.998, 1.623, 14.437], [6.315, 8.503, 22.108], [4.658, 4.595, 20.348], [2.812, 5.783, 21.914], [1.028, 7.328, 20.458], [2.571, 6.339, 19.76], [8.06, 2.929, 23.922], [8.062, 9.62, 22.389], [9.809, 3.257, 22.105], [1.118, 3.893, 18.399], [9.812, 8.504, 22.105], [1.061, 9.619, 22.39], [8.057, 0.487, 23.863], [1.101, 6.095, 18.257], [9.959, 6.259, 19.864], [1.054, 2.874, 16.36], [9.808, 1.783, 23.491], [6.311, 3.257, 22.108], [10.244, 6.558, 16.717], [6.314, 5.786, 21.915], [2.997, 7.942, 12.004], [8.095, 4.582, 20.146], [4.681, 0.335, 15.809], [6.205, 4.37, 18.366], [4.564, 0.484, 23.862], [2.814, 3.254, 22.102], [1.063, 2.927, 23.914], [8.404, 10.254, 16.149], [6.31, 0.534, 21.904], [4.563, 8.178, 23.919], [10.13, 2.501, 19.027], [2.813, 8.504, 22.105], [2.766, 9.898, 15.381], [6.314, 7.033, 23.502], [1.047, 10.345, 20.242], [8.253, 3.466, 18.385], [6.31, 1.78, 23.492], [7.682, 1.796, 19.34], [6.378, 7.311, 18.274], [1.054, 0.486, 23.862], [9.739, 0.634, 19.677], [3.791, 10.513, 17.688], [2.883, 0.546, 19.647], [8.016, 7.158, 20.072], [1.028, 4.65, 20.269], [2.454, 2.36, 18.952], [8.059, 5.737, 23.879], [9.811, 7.034, 23.501], [4.559, 2.926, 23.921], [4.563, 4.37, 22.396], [2.81, 0.531, 21.909], [3.028, 4.748, 18.302], [4.562, 5.736, 23.871], [6.353, 9.737, 18.342], [1.211, 10.601, 17.768], [2.095, 9.32, 16.998], [5.399, 8.996, 11.161], [4.9, 8.498, 18.482], [8.112, 7.403, 14.105], [0.839, 8.262, 16.272], [6.61, 0.385, 15.682], [5.978, 3.829, 14.407], [8.424, 6.632, 12.47], [0.99, 5.414, 15.626], [3.383, 2.62, 13.129], [5.93, 4.152, 16.07], [2.861, 8.735, 13.616], [4.881, 8.551, 16.413], [7.666, 4.095, 16.406], [3.964, 8.166, 10.493], [2.842, 8.21, 18.275], [4.708, 1.722, 19.862], [7.978, 8.455, 18.59], [9.635, 7.621, 18.351], [6.285, 7.428, 14.368], [8.936, 6.331, 15.17], [2.449, 3.86, 14.104], [9.069, 10.171, 18.05], [4.98, 2.703, 16.804], [10.339, 0.587, 15.123]]}, "run_times": ["melt and quench of 2 cells with the learned potential PET-MAD, 64 runs (170 atoms): 3,708 to 6,446 s each on 4 vCPUs (AMD EPYC).", "r²SCAN relaxation, 128 runs (170 atoms): 111 to 1,023 s each on 16 vCPUs (AMD EPYC, Intel Xeon).", "HSE06 single point, 4 runs (170 atoms): 633 to 946 s each on 16 vCPUs (AMD EPYC, Intel Xeon)."]}